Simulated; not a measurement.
{"formula": "Sr2ZnGe2OS6", "space_group": "P-42_1m", "property": "relaxed structure and formation energy", "method": {"name": "r²SCAN", "program": "dft", "known_error": "On compounds other than oxides and halides in our tests, it missed measured formation enthalpies by 0.06 eV per atom and volumes by 1.6% on average. Its competing phases and elements may have used any of our builds. Put on one zero, their energies agreed within 0.13 meV per atom in nine of ten, but about one magnetic run in fifty ended in another state."}, "notes": ["A learned potential took the relaxation's first steps, and DFT finished it. No distortion of lower symmetry was looked for, except any that an order of spins or orbitals brings, so the crystal may be unstable against one.", "The hull is built from a list of measured and predicted phases of these elements, in the same method. Most of those were relaxed by a learned potential and then loosely by DFT, which in a few left the potential's cell as it was.", "A label such as S1 counts that element's sites, in the structure's order.", "Our list of phases has no other structure of this formula, so none was compared.", "The gap in r²SCAN is typically 20 to 30% too narrow, by our tests."], "structure": {"cell": {"a": 9.443, "c": 6.205}, "sites": [["Sr", "4e", 0.1584, 0.6584, 0.4998], ["Zn", "2a", 0, 0, 0], ["Ge", "4e", 0.3735, 0.8735, 0.0768], ["O", "2c", 0, 0.5, 0.8047], ["S", "4e", 0.3658, 0.8658, 0.7306], ["S", "8f", 0.0625, 0.1759, 0.7568]], "relaxed_in": "r²SCAN", "before_relaxation": {"source": "a measured one from the Crystallography Open Database", "space_group": "P-42_1m", "cell": {"a": 9.431, "c": 6.184}, "sites": [["Sr", "4e", 0.1585, 0.6585, 0.4991], ["Zn", "2a", 0, 0, 0], ["Ge", "4e", 0.3723, 0.8723, 0.0775], ["O", "2c", 0, 0.5, 0.803], ["S", "4e", 0.365, 0.865, 0.732], ["S", "8f", 0.0631, 0.1764, 0.7554]]}}, "values": {"formation_energy_eV_per_atom": -1.451, "energy_above_hull_meV_per_atom": 0, "cohesive_energy_eV_per_atom": 4.23, "band_gap_eV": 2.87, "gap_is_direct": false, "least_direct_gap_eV": 2.93, "density_g_per_cm3": 3.57, "volume_Å3_per_atom": 23.06, "magnetic_order": "none", "dimensions_of_bonding": 3, "is_polar": false, "nearest_neighbours_Å": {"Ge–O": 1.84, "Ge–S": 2.15, "Zn–S": 2.32, "Sr–O": 2.84}, "neighbours": {"Sr": "1 O at 2.84 Å and 7 S (2 at 3.06, 2 at 3.08 and 3 at 3.12 Å)", "Zn": "4 S at 2.32 Å [ZnS₄ tetrahedron, angles 99 to 115°]", "Ge": "1 O at 1.84 Å and 3 S (1 at 2.15 and 2 at 2.22 Å) [GeOS₃ tetrahedron, angles 101 to 117°]", "O": "2 Ge at 1.84 Å (133° apart) and 2 Sr at 2.84 Å", "S1": "1 Ge at 2.15 Å and 3 Sr at 3.12 Å", "S2": "1 Ge at 2.22 Å, 1 Zn at 2.32 Å (Ge–S–Zn 112°) and 2 Sr at 3.06 and 3.08 Å"}, "shortest_distances_of_other_pairs_Å": {"Ge–Ge": 3.38, "Zn–Ge": 3.75, "Sr–Ge": 3.77}, "lowest_mixture_of_other_formulas": [{"formula": "SrGeOS2", "space_group": "P2_12_12_1", "share_of_atoms": 0.417, "formation_energy_eV_per_atom": -1.729, "structure_is_by_analogy": true}, {"formula": "Sr2GeS4", "space_group": "P2_1/m", "share_of_atoms": 0.292, "formation_energy_eV_per_atom": -1.635, "structure_is_from": "the Materials Project"}, {"formula": "ZnS", "space_group": "F-43m", "share_of_atoms": 0.167, "formation_energy_eV_per_atom": -0.982, "structure_is_from": "the Materials Project"}, {"formula": "GeS2", "space_group": "P2_1/c", "share_of_atoms": 0.125, "formation_energy_eV_per_atom": -0.402, "structure_is_from": "the Materials Project"}], "energy_above_that_mixture_meV_per_atom": -40}, "measured": ["Measured at 293 K: a = 9.431 Å and c = 6.184 Å (Endo et al., Inorganic Chemistry, 2017; COD 4345216). The relaxed volume is 0.6% larger. In the measured cell, the relaxed fractional coordinates put every atom within 0.02 Å of its measured place.", "Measured: band gap 3.73 eV (optical).", "Measured: band gap 3.0 eV (tetragonal).", "Measured: band gap 3.3 eV (tetragonal).", "Measured: band gap 3.3 eV (powder, 295 K, diffuse reflectance).", "Measured: density 3.588 g/cm³ (tetragonal, calculated from X-ray cell).", "Measured: density 3.56 g/cm³ (tetragonal, X-ray density).", "Measured: density 3.588 g/cm³ (tetragonal, X-ray density).", "Measured: volume 22.92 Å³/atom (293 K, diffraction)."], "notes_on_the_results": {"notes": ["Through its 1 O and 7 S, Sr shares a face with 1 Sr, edges with 4 Sr and 3 Ge, and corners with 4 Zn and 3 Ge. Through its 4 S, Zn shares corners with 8 Sr and 4 Ge. Through its 1 O and 3 S, Ge shares edges with 3 Sr, and corners with 3 Sr, 2 Zn and 1 Ge (Ge–O–Ge 133°).", "The formation energy is relative to fcc Sr (ferromagnetic in r²SCAN, unlike the real metal; the moments lower that metal by about 8 meV per Sr atom), hcp Zn, diamond Ge, O₂ molecules and orthorhombic S₈.", "The relaxed crystal is itself among the listed phases, one from the Materials Project, and the Materials Project or the COD lists a sample in its space group.", "No moments survive from a start with parallel spins.", "The band gap is indirect, from M to Γ. The least direct gap lies at Γ."]}, "run_times": {"relaxation_and_ground_state": ["r²SCAN single point, 2 runs (24 atoms): 24 s (16 k-points, spin-polarised) and 37 s (72 k-points) on 4 vCPUs (AMD EPYC).", "r²SCAN relaxation (24 atoms, 16 k-points, 4 steps): 23 s on 4 vCPUs (AMD EPYC).", "r²SCAN single point with band energies (24 atoms, 16 k-points, bands at 37 k-points): 22 s on 16 vCPUs (AMD EPYC).", "r²SCAN single point with band energies (24 atoms, 16 k-points, bands at 13 k-points): 29 s on 4 vCPUs (AMD EPYC).", "Together these used 13 vCPU-minutes."]}}